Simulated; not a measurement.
{"formula": "BaPt2In2", "space_group": "P4/nmm", "property": "Bader charges", "method": {"name": "r²SCAN, with Bader's analysis of the density", "program": "our DFT code", "known_error": "In our tests on over 100 crystals, our DFT code's and VASP's mean charges of an element differed by 0.01 e in the median, and by about 0.3 e at most, in perchlorates, where our DFT code's match a calculation with all the electrons."}, "notes": ["Sites are numbered by element in the order of the structure's list, and are given only where an element's atoms differ by 0.05 e or more.", "A Bader charge is not an oxidation state: in a salt it's usually smaller, and in an alloy it also counts how the atoms share the space.", "Our own script averages the atoms' charges, and gives any maximum of the density on a bond between two like atoms of a non-metal or metalloid to those atoms.", "Electrons between the atoms, as in an electride, count as an atom's unless the density has a maximum there.", "The values leave out spin–orbit coupling."], "values": {"mean_charges_e": {"Ba": 1.33, "Pt": -1.2, "In": 0.53}, "charges_of_unlike_sites_e": {"Pt1": -1.04, "Pt2": -1.36, "In1": 0.5, "In2": 0.57}, "mean_basin_volumes_Å3": {"Ba": 26.0, "Pt": 28.1, "In": 20.3}}, "structure": {"origin_choice": 2, "cell": {"a": 4.808, "c": 10.625}, "sites": [["Ba", "2c", 0.25, 0.25, 0.2366], ["Pt", "2a", 0.75, 0.25, 0], ["Pt", "2c", 0.25, 0.25, 0.6262], ["In", "2b", 0.75, 0.25, 0.5], ["In", "2c", 0.25, 0.25, 0.881]], "relaxed_in": "r²SCAN", "starting_structure": "a calculated one from the Alexandria database"}, "ground_state": {"method": "r²SCAN", "program": "our DFT code", "energy_above_hull_meV_per_atom": 0, "magnetic_order": "none"}, "run_times": {"this_property": ["Our DFT code, r²SCAN single point with Bader charges (10 atoms, 384 k-points): 49 s on 4 vCPUs (Intel Xeon)."]}}